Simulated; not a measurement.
{"formula": "Ba4LaS5", "space_group": "I4/m", "property": "orbital make-up of the electronic states", "method": {"name": "r²SCAN+rVV10, with Löwdin's projections of the states", "program": "our DFT code", "known_error": "In our tests on 61 crystals, our DFT code and VASP agreed within 0.05 eV on a centre and 1 point on a share nine times in ten, but another choice of orbitals often changes a share by 10 to 60% of itself, and typically moves a centre by 0.1 eV, or by 0.3 for an early metal's d and 0.7 for a metal's p."}, "notes": ["Our DFT code projects the states on free atoms' orbitals, made orthogonal by Löwdin's method, and our own script averages over energy, so counts and shares are approximate.", "A shell's centre is the mean energy of the middle 80% of its filled states, over all its element's atoms, and its marks are the means around their 10% and 90% points. Its count includes its share of the bonds, so a formally empty shell has one too.", "Energies are from the Fermi level, and states are counted down to −12 eV, or −17 for Ba 5p, La 5d and S 3p. A shell may have gaps between its marks, so its centre is a mean and needn't be a level. Weight in a distant band can pull a mark far out, and the centre too.", "Densities of states are of both spins, and are converged to about 5%, except beside narrow peaks and in dips. Those at the Fermi level are averaged over about 0.1 eV, so beside a steep edge they take in its tail.", "The rest of the states lies in shells that aren't named, such as most elements' outer s, or in no orbital, as between the atoms. Most metals' empty p shells aren't projected on, so their neighbours' counts and shares take in part of that weight.", "The empty d shell of Ba is projected on for the shares, and not for the counts.", "The d shells of Ba and La are wide enough to take in part of the neighbours' states, so their weight in the filled states and at the Fermi level can be too high.", "The f shell of La is empty in the free atom, so its count is mixed in from other states, and its weight in the filled states and at the Fermi level depends much on the projection.", "These states are calculated without spin–orbit coupling, which would split Ba 5p."], "structure": {"cell": {"a": 9.897, "c": 6.265}, "sites": [["Ba", "8h", 0.1992, 0.4036, 0], ["La", "2a", 0, 0, 0], ["S", "2b", 0, 0, 0.5], ["S", "8h", 0.095, 0.7177, 0]], "relaxed_in": "r²SCAN+rVV10", "starting_structure": "a calculated one from the Alexandria database"}, "values": {"filled_shells": {"Ba 5p": {"electrons_per_atom": 6.0, "centre_eV": -14.19, "lower_mark_eV": -15.0, "upper_mark_eV": -12.9}, "La 5d": {"electrons_per_atom": 1.9, "centre_eV": null, "lower_mark_eV": null, "upper_mark_eV": -0.3}, "La 4f": {"electrons_per_atom": 0.2, "centre_eV": -3.39, "lower_mark_eV": -4.1, "upper_mark_eV": -1.2}, "S 3p": {"electrons_per_atom": 5.2, "centre_eV": -3.84, "lower_mark_eV": -4.6, "upper_mark_eV": -3.3}}, "states_at_the_fermi_level_per_eV_per_atom": 0.26, "mean_states_per_eV_per_atom_in_ranges_from_the_fermi_level": {"−1.5 to 0 eV": 0.067, "−0.3 to 0 eV": 0.22, "0 to 0.3 eV": 0.31, "0 to 1.5 eV": 1.25}, "shares_at_the_fermi_level_percent": {"Ba 5d": 62, "La 5d": 25, "S 3p": 5, "La 4f": 4, "the rest": 4}, "states_at_the_fermi_level_per_eV_per_atom_of_its_element": {"Ba 5d": 0.41, "La 5d": 0.65, "La 4f": 0.096, "S 3p": 0.028}}, "ground_state": {"method": "r²SCAN+rVV10", "program": "our DFT code", "energy_above_hull_meV_per_atom": 32, "magnetic_order": "none"}, "notes_on_the_results": {"notes": ["Part of La 5d lies far down, among the s bands, which pull its lower mark down to −12.5 eV, and can pull its centre too, which comes out at −4.37 eV, so neither is given as a value.", "Within 1.5 eV of the Fermi level the density of states, per eV and atom and averaged over about 0.1 eV, is highest (4.22) at +1.25 eV. It stays above half of that from +1.12 to +1.38 eV. Unaveraged, it is under 0.002, as in a gap or a very light band, from about −3.04 to −0.64 eV."]}, "run_times": {"this_property": ["Our DFT code, r²SCAN+rVV10 single point with density of states, 2 runs (10 atoms, 7×7×7 k-mesh, 13×13×13 k-mesh for the density of states): 37 to 46 s each on 16 vCPUs (AMD EPYC).", "Of these, the runs added for the analysis of the shells (methods run: r²SCAN+rVV10) used 12 vCPU-minutes.", "Of these, the runs added for the analysis of the Fermi level (methods run: r²SCAN+rVV10) used 9.9 vCPU-minutes.", "A calculation may also rest on runs that weren't added for it."]}}